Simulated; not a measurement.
{"material": "amorphous Al₄₄Si₂₆B₁₈Mg₁₂ oxynitride with 8% N", "nominal_atomic_percent": {"Al": 17.53, "B": 7.17, "Mg": 4.78, "N": 4.81, "O": 55.34, "Si": 10.36}, "how_its_cells_were_made": "The learned potential PET-MAD-S 1.6 cooled 6 melts of about 100 atoms (starting temperature 4000 to 4400 K) at 110 to 120 K/ps, with its pressure corrected to DFT's, to 45% of their starting temperature, and then to 300 K in a few ps. VASP, in r²SCAN+rVV10 without spin, then relaxed each glass's atoms and volume at 0 K. Springs kept the hot anions from pairing. So fast a quench leaves more disorder than a real glass has, and the composition may really crystallise or unmix.", "caution": "Some of these results are doubtful; see the notes after them.", "cell": "Number 1 of 6. One cell's values scatter about the glass's.", "atoms_in_the_cell": {"Al": 18, "B": 7, "Mg": 5, "N": 5, "O": 57, "Si": 11}, "structure": {"method": "A learned potential's quench, last relaxed in r²SCAN+rVV10 by our DFT code.", "cubic_cell_side_angstrom": 10.624, "positions_angstrom": {"Al": [[8.91, 1.86, 5.88], [3.12, 8.32, 5.38], [4.53, 6.85, 8.07], [0.86, 8.36, 3.48], [9.86, 4.37, 7.36], [9.13, 7.28, 5.56], [0.14, 9.75, 6.19], [3.19, 10.35, 0.96], [2.25, 10.03, 7.81], [5.95, 7.97, 6.15], [2.57, 0.42, 3.76], [4.05, 4.28, 6.53], [7.65, 5.92, 7.84], [1.16, 3.14, 2.99], [5.57, 8.7, 10.55], [5.39, 1.08, 2.59], [7.83, 6.6, 2.74], [10.42, 1.25, 8.6]], "B": [[2.25, 2.58, 5.55], [1.46, 1.82, 0.27], [8.85, 2.96, 3.23], [7.01, 9.39, 2.64], [9.81, 9.03, 8.81], [4.95, 9.27, 4.09], [8.14, 7.78, 9.75]], "Mg": [[7.89, 9.98, 6.41], [6.85, 2.9, 8.8], [8.72, 5.08, 10.4], [0.16, 5.52, 2.02], [4.62, 1.28, 9.92]], "N": [[9.66, 7.88, 9.76], [8.49, 3.15, 4.64], [1.9, 2.06, 4.38], [7.35, 8.92, 10.02], [10.03, 3.83, 2.96]], "O": [[6.12, 6.58, 7.3], [1.43, 2.3, 1.54], [5.86, 1.92, 1.14], [3.82, 10.61, 8.21], [7.6, 8.29, 3.05], [1.81, 8.83, 8.95], [3.57, 5.27, 5.17], [3.98, 5.18, 8.17], [2.56, 1.0, 10.55], [5.87, 9.99, 3.37], [7.65, 8.15, 5.73], [3.75, 9.81, 4.49], [5.61, 3.54, 6.29], [5.65, 2.1, 3.94], [8.16, 4.29, 8.2], [6.01, 9.56, 6.96], [5.5, 7.63, 1.27], [0.86, 0.4, 7.49], [8.13, 1.14, 10.57], [2.61, 8.71, 0.83], [6.56, 5.51, 2.31], [9.51, 0.24, 5.62], [1.35, 9.97, 3.29], [7.55, 3.59, 0.04], [1.89, 9.28, 6.19], [6.12, 1.05, 8.54], [3.68, 0.64, 2.41], [4.03, 7.78, 6.74], [8.2, 2.2, 2.34], [4.9, 3.13, 9.34], [1.75, 4.86, 3.16], [3.98, 5.93, 2.59], [4.78, 10.19, 0.25], [9.68, 2.42, 7.41], [8.89, 6.62, 1.32], [10.41, 8.3, 4.91], [7.23, 1.33, 6.09], [2.71, 3.1, 6.61], [2.5, 4.06, 10.05], [7.61, 6.54, 9.49], [9.59, 10.32, 9.3], [7.24, 10.23, 1.62], [8.91, 6.02, 4.15], [4.79, 5.33, 0.17], [2.0, 6.5, 10.03], [9.51, 9.49, 1.17], [0.58, 4.84, 8.33], [9.07, 6.12, 6.86], [9.78, 8.86, 7.45], [4.75, 1.11, 6.14], [2.29, 7.3, 4.13], [0.04, 4.96, 0.21], [5.14, 8.01, 4.53], [0.48, 2.02, 9.98], [10.61, 4.48, 5.7], [4.25, 7.82, 9.52], [0.41, 7.53, 1.98]], "Si": [[2.61, 7.98, 10.03], [7.43, 2.27, 0.91], [1.22, 5.06, 9.76], [5.22, 0.28, 7.46], [5.89, 2.12, 5.52], [5.23, 6.08, 1.58], [8.29, 10.16, 0.23], [9.56, 4.47, 4.51], [9.86, 7.94, 0.87], [2.94, 5.77, 3.79], [4.04, 4.39, 9.7]]}}, "density": {"method": "The volume that VASP's r²SCAN+rVV10 gave after the learned potential's quench.", "known_error": "It was 4% from the measured density (root mean square) in 45 oxide glasses and dense films.", "g_per_cm3": 2.73}, "thermal_conductivity": {"method": "Calculated by the harmonic theory of Allen and Feldman, in r²SCAN+rVV10 without spin, by our plane-wave PAW DFT code. That relaxed the cell's atoms again at its volume, to 0.003 eV/Å, and found its force constants by perturbation theory, at 500 eV and Γ. They were interpolated to 4×4×4 wavevectors, with the long-ranged forces of the Born charges. A mode's diffusivity sums its couplings to the others by the heat flux, and we gave that sum's delta function a Gaussian's standard deviation of 1.5 meV, which is four spacings of the lower half of the modes. The modes have Bose–Einstein statistics, and the structure is frozen at every temperature. Anharmonicity, the long free paths of sound waves, any electrons' heat and a film's interfaces are left out.", "known_error": "It usually reads low, and it failed its check on films. For about 55 bulk oxide glasses at room temperature, it gave a median 0.8 of the measured value, and 0.65 to 1.1 for eight in ten. About a quarter of those were measured as diffusivities, which we multiplied by our own heat capacities. For 19 oxide and nitride films the median was 0.8 too, but that range was 0.5 to 1.6, and it predicted the changes between one laboratory's films no better than assuming none. In–Zn and In–Ga–Zn oxides read 0.45 to 0.75, and no oxide of Hf or Zr could be checked. Other temperatures are nearly unchecked, and the cold values can be much lower still, as Si₃N₄'s was at 100 K.", "at_300_k_w_per_m_k": 1.11, "along_x_y_and_z_at_300_k_w_per_m_k": [1.08, 1.14, 1.12], "by_temperature_w_per_m_k": {"100 K": 0.493, "150 K": 0.732, "200 K": 0.903, "250 K": 1.02, "300 K": 1.11, "400 K": 1.23, "500 K": 1.29, "600 K": 1.34}}, "dielectric_response": {"method": "Perturbation theory in r²SCAN+rVV10 by our DFT code, on a shifted 2×2×2 mesh, with the ions' part from the harmonic modes at Γ. One soft mode can dominate that part in a cell.", "known_error": "These weren't themselves checked against measurements. In 356 oxide cells both constants were a median 2% above those of a method in VASP, whose static constant erred by about 25% against measured oxides. That one was 1.6 to 1.8 times too high for five of nine films with much La or Zr, and only 0.4 to 0.6 of the four highest measured constants, those of Nb₂O₅, SrTa₂O₆, LaLuO₃ and a bismuth borate.", "electronic_dielectric_constant": 2.65, "static_dielectric_constant": 6.76, "mean_born_charges_e": {"Al": 2.74, "B": 2.01, "Mg": 2.07, "N": -1.89, "O": -1.74, "Si": 3.18}}, "notes_on_the_results": {"caution": ["In this cell, as last relaxed in r²SCAN+rVV10 by our DFT code, boron has only two neighbours within 2 Å at 1 of 7 sites. The learned potential's fast quench often leaves such atoms, which a real glass needn't have. In r²SCAN+rVV10, cells with them typically have a harmonic mode at 1,800 to 2,100 cm⁻¹, which cells without them lack."]}, "run_times": ["r²SCAN+rVV10 relaxation, perturbation theory with a field and Allen–Feldman sums in our DFT code (103 atoms): 403 s on 16 vCPUs (AMD EPYC)."]}